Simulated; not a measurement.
{"formula": "Li8Mn2Fe2O11", "space_group": "P1", "property": "refractive index and optical absorption", "method": {"name": "r²SCAN+U by independent particles, moved to HSE06's gap, without excitons, local fields, phonons or spin–orbit coupling", "program": "dft", "known_error": "We have no test on magnets, and in our tests on 54 other crystals with direct gaps over 1.2 eV, it missed the refractive index measured below the gap by 3% on average."}, "notes": ["In a magnet one shift for all transitions is crude, and those within an ion's own shell, which colour many such crystals, are missing.", "The onsets share the error of HSE06's gap. In our tests on 44 magnetic insulators of 3d metals, HSE06 missed the measured gap, mostly an edge of absorption, by 0.7 eV on average, and was usually too wide.", "The remaining notes are on the crystal's structure and ground state.", "In our tests on oxides, the gap in r²SCAN with a U missed measured ones by 0.5 eV on average, and was about as often too wide as too narrow.", "r²SCAN+U can choose the wrong magnetic order, or give one to a crystal that really has none."], "structure": {"cell": {"a": 5.087, "b": 5.073, "c": 8.55, "alpha": 86.02, "beta": 75.13, "gamma": 80.07}, "sites": [["Li", "1a", 0, 0, 0], ["Li", "1a", 0.0563, 0.2948, 0.4141], ["Li", "1a", 0.1419, 0.4902, 0.8413], ["Li", "1a", 0.2933, 0.0077, 0.7033], ["Li", "1a", 0.4392, 0.414, 0.527], ["Li", "1a", 0.575, 0.7397, 0.9253], ["Li", "1a", 0.7205, 0.0192, 0.3288], ["Li", "1a", 0.8181, 0.5263, 0.1787], ["Mn", "1a", 0.2544, 0.7493, 0.2381], ["Mn", "1a", 0.7267, 0.2347, 0.7573], ["Fe", "1a", 0.4226, 0.2438, 0.0924], ["Fe", "1a", 0.8454, 0.7272, 0.6038], ["O", "1a", 0.077, 0.1028, 0.2188], ["O", "1a", 0.0604, 0.3613, 0.6373], ["O", "1a", 0.2029, 0.6224, 0.0609], ["O", "1a", 0.3919, 0.1294, 0.8817], ["O", "1a", 0.4478, 0.4182, 0.2954], ["O", "1a", 0.525, 0.5807, 0.7091], ["O", "1a", 0.5865, 0.8786, 0.1544], ["O", "1a", 0.672, 0.0976, 0.5643], ["O", "1a", 0.7713, 0.3524, 0.954], ["O", "1a", 0.9281, 0.6639, 0.3759], ["O", "1a", 0.9349, 0.8872, 0.7817]], "relaxed_in": "r²SCAN+U (U = 1.7 eV on Mn and 2.5 eV on Fe)", "starting_structure": "a calculated one from the Open Quantum Materials Database"}, "values": {"refractive_index_at_long_wavelengths": 2.07, "electronic_permittivity": 4.3, "refractive_index_at_589_nm": 2.19, "refractive_index_at_589_nm_by_polarisation": {"at 25° from a": 2.08, "at 12° from b": 2.22, "at 40° from c": 2.26}, "birefringence_at_long_wavelengths": 0.128, "birefringence_at_589_nm": 0.185, "abbe_number": null, "onset_of_direct_absorption_at_1_per_μm_eV": 2.59, "onset_above_band_gap_eV": 0.12, "onset_of_direct_absorption_at_10_per_μm_eV": 2.6, "direct_absorption_at_589_nm_per_μm": 0, "efficiency_of_an_ideal_solar_cell_0.5_μm_thick_by_direct_absorption_percent": 7.0}, "ground_state": {"method": "r²SCAN+U", "program": "dft", "energy_above_hull_meV_per_atom": 63, "magnetic_order": "antiferromagnetic"}, "notes_on_the_results": {"notes": ["Every transition is moved up by 1.11 eV, which makes the least direct gap 2.59 eV, as in HSE06. The band gap in HSE06 is 2.47 eV, and without phonons nothing is absorbed between the two.", "The transition across r²SCAN+U's least direct gap is forbidden or nearly so: its Kane energy 2|p|²/m is under 0.01 eV. No transition at that point up to 3.0 eV higher has a mean Kane energy of 1 eV. But absorption is strong just above that gap, so the transition across the least direct gap doesn't describe the edge.", "Up to 10 eV, the mean ε₂, smoothed by 0.1 eV, has peaks of 1.0 at 3.4 eV, 4.3 at 4.7 eV, 4.9 at 6.2 eV and 5.3 at 7.0 eV.", "The mean index rises by 0.2811 from 656 to 486 nm, for an Abbe number of 4.2, which doesn't count, since the crystal absorbs at or near those wavelengths.", "Sunlight (AM1.5G) offers 6.5 mA/cm² above the band gap of 2.47 eV, of which a film 500 nm thick on a mirror, with no reflection at its front, absorbs 3.5 by direct transitions. With only the radiative loss of a perfect absorber with that gap, a film's efficiency would be 7.0%."]}, "run_times": {"this_property": ["HSE06 single point with band energies (46 atoms, 20 k-points, bands at 8 k-points, spin-polarised): 4.7 min on 16 vCPUs (Intel Xeon).", "r²SCAN+U single point with independent-particle optics (46 atoms, 112 k-points, 56-point k-mesh for the optics, 298 bands, k·p interpolation between the k-points, spin-polarised): 8.3 min on 16 vCPUs (Intel Xeon).", "r²SCAN+U single point with independent-particle optics (46 atoms, 112 k-points, 1 k-point for the optics, 95 empty bands, spin-polarised): 7.8 min on 16 vCPUs (Intel Xeon).", "Together these used 5.6 vCPU-hours."]}}